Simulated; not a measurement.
{"material": "KTa₀.₅Nb₀.₅O₃/SrSnO₃ on LaScO₃(001)", "family": "junctions of perovskite oxides", "design": {"substrate": "LaScO3", "face": "001", "first": "KTa0.5Nb0.5O3", "second": "SrSnO3"}, "junction": "KTa₀.₅Nb₀.₅O₃/SrSnO₃ on LaScO₃(001)", "structure": "perovskite", "substrate": "LaScO₃", "face": "(001)", "method": {"program": "dft", "version": "0.2.0 for most permittivities and relaxations of superlattices", "settings": "PAW at 520 eV. Each layer is relaxed in r²SCAN as a strained bulk crystal. Its band edges are those of a dielectric-dependent hybrid, which is PBE0 with its share of exact exchange set once to the inverse of the layer's electronic permittivity in r²SCAN. r²SCAN adds the shifts from a finer k-mesh and from spin–orbit coupling. The potentials at the atoms of an r²SCAN superlattice line up the two layers, whose middles are held while the interfaces relax, and the barriers are the mean of its two interfaces'."}, "check_against_measurements": {"summary": "The barrier for holes was compared with five measured junctions (Schafranek et al., 2011; Treske et al., 2015; Baniecki et al., 2017; Kim et al., 2019; Hoffmann et al., 2026), which are too few for a verdict. Two of the five are photoemission values that their authors think 0.3 and 0.4 eV too small, and two more junctions were left out since laboratories disagree. Its mean error was 0.58 eV in a value, more than the measured values' mean size of 0.34 eV, and 0.43 eV in a change between two junctions, which beats predicting no change (0.73 eV) only through one of the five. Two barriers calculated as 1.1 eV were measured as 0.16 and 0.30 eV, and one calculated as −0.54 eV as 0.15 eV. HSE06, which hadn't been chosen beforehand, did better on the same five, with 0.37 eV in a value and 0.16 eV in a change. The barrier for electrons did worse than predicting no change, with a mean error of 1.2 eV on six junctions, whose values were derived from valence offsets and gaps, or from tunnelling fits that their authors call underestimates (Kim et al., 2017 and 2019; Cho et al., 2021). Alloys and the gaps are unchecked.", "properties": {"barrier for holes": {"bar": "missed, with too few cases, an error in a change of 0.43 eV, against a bar of 0.35 and 0.73 for predicting no change, and an error in a value of 0.58 eV, against a bar of 0.17", "least_change_taken_as_resolved": "0.75 eV"}}, "failed": {"barrier for electrons": "an error in a change of 0.83 eV, against a bar of 0.13 and 0.27 for predicting no change"}}, "warnings": "An alloy is one small ordered cell, the interfaces are undoped, and the atoms don't vibrate. Whether a layer could be grown, or would relax its strain, separate or take another structure, is untested. Each bulk layer keeps a centre of inversion, so a ferroelectric is calculated unpolarised. The superlattice's free planes can polarise. In five junctions with a titanate, barring their moves in the plane changed the r²SCAN line-up by up to 0.05 eV. Relaxed in the DFT code's r²SCAN, eleven alloys' lattice constants lay from 0.1% below to 0.8% above the interpolated ones, so an alloy's strains can be out by that much. Two B cations in equal amounts are in rock-salt order, whose gap may be far from a random alloy's. The layers share an AO plane at one interface and a BO₂ plane at the other, and the barriers are the mean of the two. Those planes leave no charge even where the cations' valences differ, so any electron gas is left out.", "definitions": "The barrier for electrons is the second layer's conduction edge less the first's, and that for holes is the first's valence edge less the second's. Of the four methods, the last is the result, and the only one that the check against measurements speaks of. The substrate only sets the lattice in the plane. Strain is positive under tension, against a lattice that in an alloy is interpolated linearly between calculated ones.", "barriers_from_the_first_layer_into_the_second_eV": {"r²SCAN": {"electrons": 0.35, "holes": 0.121}, "HSE06": {"electrons": 0.229, "holes": 0.245}, "dielectric-dependent hybrid": {"electrons": 0.372, "holes": 0.636}, "that hybrid with spin–orbit coupling": {"electrons": 0.45, "holes": 0.636}}, "calculated_alignment": "straddling (type I)", "layers": [{"material": "KTa₀.₅Nb₀.₅O₃", "is_an_ordered_model_of_an_alloy": true, "strains_along_the_cell_vectors_in_the_plane_percent": [1.52, 1.52], "principal_strains_in_the_plane_percent": [1.52, 1.52], "strain_along_the_growth_percent": -0.54, "mean_bonds_A": {"Ta–O": 2.011, "Nb–O": 2.016}, "mean_B_O_B_angles_degrees": {"in the plane": 180.0, "across the plane": 180.0}, "electronic_permittivity_r2scan": 5.37, "share_of_exact_exchange": 0.186, "orbitals_of_the_edges_r2scan": {"valence": {"O 2p": 1.0}, "conduction": {"O 2p": 0.005, "Ta 5d": 0.417, "Nb 4d": 0.578}}, "gap_eV": {"r²SCAN": 2.136, "HSE06": 3.042, "dielectric-dependent hybrid": 3.242, "that hybrid with spin–orbit coupling": 3.169}, "structure_before_relaxing_A": {"symbols": ["O", "O", "O", "O", "O", "O", "O", "O", "O", "O", "O", "O", "Ta", "Nb", "Nb", "Ta", "K", "K", "K", "K"], "cell": [[5.733, 0.0, 0.0], [0.0, 5.733, 0.0], [0.0, 0.0, 7.913905]], "positions": [[1.289925, 1.576575, -0.197849], [4.156425, 1.289925, 0.197849], [1.576575, 4.443075, -0.197849], [4.443075, 4.156425, 0.197849], [0.286648, 0.0, 1.978476], [2.579852, 2.8665, 1.978476], [1.289925, 1.576575, 4.154802], [4.156425, 1.289925, 3.759103], [1.576575, 4.443075, 4.154802], [4.443075, 4.156425, 3.759103], [-0.286648, 0.0, 5.935428], [3.153148, 2.8665, 5.935428], [0.0, 0.0, 0.0], [2.8665, 2.8665, 0.0], [0.0, 0.0, 3.956952], [2.8665, 2.8665, 3.956952], [2.8665, 0.0, 1.978476], [0.0, 2.8665, 1.978476], [2.8665, 0.0, 5.935428], [0.0, 2.8665, 5.935428]]}, "structure_after_relaxing_A": {"symbols": ["O", "O", "O", "O", "O", "O", "O", "O", "O", "O", "O", "O", "Ta", "Nb", "Nb", "Ta", "K", "K", "K", "K"], "cell": [[5.733, 0.0, 0.0], [0.0, 5.733, 0.0], [1e-05, 0.0, 7.942998]], "positions": [[1.430257, 1.430265, 7.942964], [4.302754, 1.430253, 4.1e-05], [1.430256, 4.302747, 7.942958], [4.302753, 4.302735, 3.5e-05], [7.9e-05, -3.6e-05, 1.987306], [2.866426, 2.866464, 1.984194], [1.436259, 1.436247, 3.97154], [4.296752, 1.436235, 3.971465], [1.436258, 4.296765, 3.971534], [4.296751, 4.296753, 3.971459], [5.732931, 3.6e-05, 5.955693], [2.866584, 2.866536, 5.958805], [0.0, 0.0, 0.0], [2.8665, 2.8665, 0.0], [5e-06, 0.0, 3.971499], [2.866505, 2.8665, 3.971499], [2.866511, -0.000111, 1.98574], [-6e-06, 2.866389, 1.98576], [2.866498, 0.000111, 5.957259], [1.6e-05, 2.866611, 5.957239]]}}, {"material": "SrSnO₃", "is_an_ordered_model_of_an_alloy": false, "strains_along_the_cell_vectors_in_the_plane_percent": [0.17, 0.17], "principal_strains_in_the_plane_percent": [0.17, 0.17], "strain_along_the_growth_percent": -0.19, "mean_bonds_A": {"Sn–O": 2.062}, "mean_B_O_B_angles_degrees": {"in the plane": 158.4, "across the plane": 157.8}, "electronic_permittivity_r2scan": 3.99, "share_of_exact_exchange": 0.251, "orbitals_of_the_edges_r2scan": {"valence": {"O 2p": 0.992, "Sr 4p": 0.006}, "conduction": {"O 2s": 0.235, "O 2p": 0.21, "Sn 5s": 0.455, "Sr 4s": 0.007, "Sr 5s": 0.092}}, "gap_eV": {"r²SCAN": 2.607, "HSE06": 3.516, "dielectric-dependent hybrid": 4.25, "that hybrid with spin–orbit coupling": 4.255}, "structure_before_relaxing_A": {"symbols": ["O", "O", "O", "O", "O", "O", "O", "O", "O", "O", "O", "O", "Sn", "Sn", "Sn", "Sn", "Sr", "Sr", "Sr", "Sr"], "cell": [[5.733, 0.0, 0.0], [0.0, 5.733, 0.0], [0.0, 0.0, 8.085526]], "positions": [[1.289925, 1.576575, -0.202127], [4.156425, 1.289925, 0.202127], [1.576575, 4.443075, -0.202127], [4.443075, 4.156425, 0.202127], [0.286666, 0.0, 2.021382], [2.579834, 2.8665, 2.021382], [1.289925, 1.576575, 4.24489], [4.156425, 1.289925, 3.840636], [1.576575, 4.443075, 4.24489], [4.443075, 4.156425, 3.840636], [-0.286666, 0.0, 6.064145], [3.153166, 2.8665, 6.064145], [0.0, 0.0, 0.0], [2.8665, 2.8665, 0.0], [0.0, 0.0, 4.042763], [2.8665, 2.8665, 4.042763], [2.8665, 0.0, 2.021382], [0.0, 2.8665, 2.021382], [2.8665, 0.0, 6.064145], [0.0, 2.8665, 6.064145]]}, "structure_after_relaxing_A": {"symbols": ["O", "O", "O", "O", "O", "O", "O", "O", "O", "O", "O", "O", "Sn", "Sn", "Sn", "Sn", "Sr", "Sr", "Sr", "Sr"], "cell": [[5.733, 0.0, 0.0], [0.0, 5.733, 0.0], [0.0, 0.0, 8.078538]], "positions": [[1.250129, 1.614513, 7.791094], [4.116629, 1.251987, 0.287444], [1.616371, 4.481013, 7.791094], [4.482871, 4.118487, 0.287444], [0.388344, 0.077571, 2.019635], [2.478156, 2.944071, 2.019635], [1.250129, 1.614513, 4.326713], [4.116629, 1.251987, 3.751825], [1.616371, 4.481013, 4.326713], [4.482871, 4.118487, 3.751825], [5.344656, -0.077571, 6.058904], [3.254844, 2.788929, 6.058904], [0.0, -0.0, 0.0], [2.8665, 2.8665, 0.0], [0.0, -0.0, 4.039269], [2.8665, 2.8665, 4.039269], [2.897779, -0.151206, 2.019635], [-0.031279, 2.715294, 2.019635], [2.835221, 0.151206, 6.058904], [0.031279, 3.017706, 6.058904]]}}], "superlattice": {"thicknesses_A": {"KTa₀.₅Nb₀.₅O₃": 21.8, "SrSnO₃": 26.3}, "atoms_held": [1, 3, 6, 8, 11, 14, 17, 20, 23, 26, 29, 31, 34, 36, 39, 42, 45, 48, 51, 53, 56, 59, 63, 66, 70, 73, 76, 79, 82, 85, 89, 92, 95, 98, 102, 105, 108, 111, 115, 118], "structure_before_relaxing_A": {"symbols": ["O", "O", "O", "O", "O", "O", "O", "O", "O", "O", "O", "O", "O", "O", "O", "O", "O", "O", "O", "O", "O", "O", "O", "O", "O", "O", "O", "O", "O", "O", "O", "O", "O", "Ta", "Ta", "Ta", "Nb", "Nb", "Nb", "Nb", "Nb", "Ta", "Ta", "Ta", "K", "K", "K", "K", "K", "K", "K", "K", "K", "K", "K", "O", "O", "O", "O", "O", "O", "O", "O", "O", "O", "O", "O", "O", "O", "O", "O", "O", "O", "O", "O", "O", "O", "O", "O", "O", "O", "O", "O", "O", "O", "O", "O", "O", "O", "O", "O", "O", "O", "O", "Sn", "Sn", "Sn", "Sn", "Sn", "Sn", "Sn", "Sn", "Sn", "Sn", "Sn", "Sn", "Sn", "Sr", "Sr", "Sr", "Sr", "Sr", "Sr", "Sr", "Sr", "Sr", "Sr", "Sr", "Sr", "Sr"], "cell": [[5.733, 0.0, 0.0], [0.0, 5.733, 0.0], [2.8e-05, 0.0, 48.098493]], "positions": [[1.430275, 1.430265, 48.098459], [1.430257, 1.430265, 7.942964], [1.430267, 1.430265, 15.885962], [4.302764, 1.430253, 7.943039], [4.302774, 1.430253, 15.886037], [1.430274, 4.302747, 48.098453], [1.430256, 4.302747, 7.942958], [1.430266, 4.302747, 15.885956], [4.302763, 4.302735, 7.943033], [4.302773, 4.302735, 15.886031], [7.9e-05, 5.732964, 1.987306], [8.9e-05, 5.732964, 9.930304], [9.9e-05, 5.732964, 17.873302], [2.866426, 2.866464, 1.984194], [2.866436, 2.866464, 9.927192], [2.866446, 2.866464, 17.87019], [1.436259, 1.436247, 3.97154], [1.436269, 1.436247, 11.914538], [1.436279, 1.436247, 19.857536], [4.296752, 1.436235, 3.971465], [4.296762, 1.436235, 11.914463], [4.296772, 1.436235, 19.857461], [1.436258, 4.296765, 3.971534], [1.436268, 4.296765, 11.914532], [1.436278, 4.296765, 19.85753], [4.296751, 4.296753, 3.971459], [4.296761, 4.296753, 11.914457], [4.296771, 4.296753, 19.857455], [5.732931, 3.6e-05, 5.955693], [5.732941, 3.6e-05, 13.898691], [2.866584, 2.866536, 5.958805], [2.866594, 2.866536, 13.901803], [2.866604, 2.866536, 21.844801], [0.0, -0.0, -0.0], [1e-05, -0.0, 7.942998], [2e-05, -0.0, 15.885996], [2.86651, 2.8665, 7.942998], [2.86652, 2.8665, 15.885996], [5e-06, -0.0, 3.971499], [1.5e-05, -0.0, 11.914497], [2.5e-05, -0.0, 19.857495], [2.866505, 2.8665, 3.971499], [2.866515, 2.8665, 11.914497], [2.866525, 2.8665, 19.857495], [2.866511, 5.732889, 1.98574], [2.866521, 5.732889, 9.928738], [2.866531, 5.732889, 17.871736], [5.732994, 2.866389, 1.98576], [5.733004, 2.866389, 9.928758], [1.4e-05, 2.866389, 17.871756], [2.866498, 0.000111, 5.957259], [2.866508, 0.000111, 13.900257], [1.6e-05, 2.866611, 5.957239], [2.6e-05, 2.866611, 13.900237], [3.6e-05, 2.866611, 21.843235], [1.250156, 1.614513, 23.575435], [1.250156, 1.614513, 31.653973], [1.250156, 1.614513, 39.732511], [4.116656, 1.251987, 24.150323], [4.116656, 1.251987, 32.228861], [4.116656, 1.251987, 40.307399], [4.116629, 1.251987, 0.287444], [1.616398, 4.481013, 23.575435], [1.616399, 4.481013, 31.653973], [1.616399, 4.481013, 39.732511], [4.482898, 4.118487, 24.150323], [4.482898, 4.118487, 32.228861], [4.482898, 4.118487, 40.307399], [4.482871, 4.118487, 0.287444], [0.388372, 0.077571, 25.882514], [0.388372, 0.077571, 33.961052], [0.388371, 0.077571, 42.03959], [2.478183, 2.944071, 25.882514], [2.478183, 2.944071, 33.961052], [2.478183, 2.944071, 42.03959], [1.250156, 1.614513, 28.189592], [1.250156, 1.614513, 36.26813], [1.250156, 1.614513, 44.346668], [4.116656, 1.251987, 27.614704], [4.116656, 1.251987, 35.693242], [4.116656, 1.251987, 43.77178], [1.616399, 4.481013, 28.189592], [1.616399, 4.481013, 36.26813], [1.616398, 4.481013, 44.346668], [4.482898, 4.118487, 27.614704], [4.482898, 4.118487, 35.693242], [4.482898, 4.118487, 43.77178], [5.344684, 5.655429, 21.843245], [5.344684, 5.655429, 29.921783], [5.344683, 5.655429, 38.000321], [5.344684, 5.655429, 46.078859], [3.254871, 2.788929, 29.921783], [3.254871, 2.788929, 38.000321], [3.254871, 2.788929, 46.078859], [2.7e-05, -0.0, 23.862879], [2.7e-05, -0.0, 31.941417], [2.7e-05, -0.0, 40.019955], [2.866527, 2.8665, 23.862879], [2.866527, 2.8665, 31.941417], [2.866527, 2.8665, 40.019955], [2.8665, 2.8665, -0.0], [2.7e-05, -0.0, 27.902148], [2.7e-05, -0.0, 35.980686], [2.7e-05, -0.0, 44.059224], [2.866527, 2.8665, 27.902148], [2.866527, 2.8665, 35.980686], [2.866527, 2.8665, 44.059224], [2.897806, 5.581794, 25.882514], [2.897806, 5.581794, 33.961052], [2.897806, 5.581794, 42.03959], [5.701748, 2.715294, 25.882514], [5.701749, 2.715294, 33.961052], [5.701748, 2.715294, 42.03959], [2.835248, 0.151206, 21.843245], [2.835248, 0.151206, 29.921783], [2.835248, 0.151206, 38.000321], [2.835248, 0.151206, 46.078859], [0.031306, 3.017706, 29.921783], [0.031306, 3.017706, 38.000321], [0.031306, 3.017706, 46.078859]]}, "structure_after_relaxing_A": {"symbols": ["O", "O", "O", "O", "O", "O", "O", "O", "O", "O", "O", "O", "O", "O", "O", "O", "O", "O", "O", "O", "O", "O", "O", "O", "O", "O", "O", "O", "O", "O", "O", "O", "O", "Ta", "Ta", "Ta", "Nb", "Nb", "Nb", "Nb", "Nb", "Ta", "Ta", "Ta", "K", "K", "K", "K", "K", "K", "K", "K", "K", "K", "K", "O", "O", "O", "O", "O", "O", "O", "O", "O", "O", "O", "O", "O", "O", "O", "O", "O", "O", "O", "O", "O", "O", "O", "O", "O", "O", "O", "O", "O", "O", "O", "O", "O", "O", "O", "O", "O", "O", "O", "Sn", "Sn", "Sn", "Sn", "Sn", "Sn", "Sn", "Sn", "Sn", "Sn", "Sn", "Sn", "Sn", "Sr", "Sr", "Sr", "Sr", "Sr", "Sr", "Sr", "Sr", "Sr", "Sr", "Sr", "Sr", "Sr"], "cell": [[5.733, 0.0, 0.0], [0.0, 5.733, 0.0], [2.8e-05, 0.0, 48.098493]], "positions": [[1.404517, 1.413172, 47.88812], [1.430257, 1.430265, 7.942964], [1.400343, 1.416129, 15.877642], [4.302764, 1.430253, 7.943039], [4.273158, 1.449038, 15.895568], [1.40839, 4.34431, 47.881577], [1.430256, 4.302747, 7.942958], [1.400414, 4.318204, 15.876511], [4.302763, 4.302735, 7.943033], [4.272564, 4.286967, 15.894704], [0.08725, 5.735953, 1.973298], [8.9e-05, 5.732964, 9.930304], [-0.003099, 5.730778, 17.872432], [2.827414, 2.872672, 2.027591], [2.866436, 2.866464, 9.927192], [2.796793, 2.867236, 17.86163], [1.460155, 1.449874, 4.005654], [1.436269, 1.436247, 11.914538], [1.434458, 1.399005, 19.927819], [4.334391, 1.418617, 3.958575], [4.296762, 1.436235, 11.914463], [4.2618, 1.436081, 19.799132], [1.46002, 4.291446, 4.007204], [1.436268, 4.296765, 11.914532], [1.434586, 4.335179, 19.925396], [4.333609, 4.32314, 3.959686], [4.296761, 4.296753, 11.914457], [4.252952, 4.308899, 19.807432], [5.736117, 0.002517, 5.96049], [5.732941, 3.6e-05, 13.898691], [2.899718, 2.86813, 5.966451], [2.866594, 2.866536, 13.901803], [2.984576, 2.838033, 21.786408], [-0.028905, 0.018235, 0.010074], [1e-05, 0.0, 7.942998], [0.138711, 0.000101, 15.882799], [2.86651, 2.8665, 7.942998], [3.007098, 2.867359, 15.884293], [-0.132583, 0.004638, 3.985174], [1.5e-05, 0.0, 11.914497], [0.11459, 0.008751, 19.860213], [2.722793, 2.87136, 3.965664], [2.866515, 2.8665, 11.914497], [2.998607, 2.879258, 19.85009], [2.827506, 5.741445, 1.992352], [2.866521, 5.732889, 9.928738], [2.927228, 5.73798, 17.846284], [5.693881, 2.87681, 1.993435], [5.733004, 2.866389, 9.928758], [0.071272, 2.86949, 17.866035], [2.832613, 0.002351, 5.972764], [2.866508, 0.000111, 13.900257], [-0.034896, 2.868786, 5.971632], [2.6e-05, 2.866611, 13.900237], [0.037467, 2.892092, 21.878887], [1.350922, 1.513523, 23.690781], [1.250156, 1.614513, 31.653973], [1.247907, 1.616476, 39.741662], [4.158028, 1.260282, 24.031465], [4.116656, 1.251987, 32.228861], [4.11437, 1.247005, 40.309391], [4.342123, 1.417749, 0.014548], [1.650868, 4.486467, 23.653939], [1.616399, 4.481013, 31.653973], [1.620551, 4.482621, 39.740644], [4.439126, 4.161985, 24.088563], [4.482898, 4.118487, 32.228861], [4.487288, 4.113341, 40.30914], [4.329916, 4.346731, 0.007309], [0.342416, 0.050316, 25.890169], [0.388372, 0.077571, 33.961052], [0.369353, 0.068719, 42.036748], [2.521228, 2.930657, 25.88669], [2.478183, 2.944071, 33.961052], [2.502917, 2.93821, 42.039874], [1.243718, 1.621232, 28.170966], [1.250156, 1.614513, 36.26813], [1.210822, 1.645645, 44.302138], [4.107769, 1.240335, 27.619807], [4.116656, 1.251987, 35.693242], [4.089895, 1.210917, 43.837987], [1.626488, 4.487958, 28.18025], [1.616399, 4.481013, 36.26813], [1.656241, 4.512785, 44.308915], [4.502274, 4.097971, 27.629661], [4.482898, 4.118487, 35.693242], [4.514778, 4.081468, 43.844463], [5.532109, 5.721982, 21.776573], [5.347538, 5.656923, 29.924586], [5.344683, 5.655429, 38.000321], [5.497213, 5.711755, 46.094571], [3.252051, 2.785167, 29.924914], [3.254871, 2.788929, 38.000321], [3.149721, 2.819681, 46.078044], [0.034844, -0.025026, 23.865113], [2.7e-05, 0.0, 31.941417], [-0.001976, -0.001759, 40.016542], [2.860626, 2.854945, 23.8661], [2.866527, 2.8665, 31.941417], [2.870523, 2.864807, 40.017409], [2.866196, 2.884615, 0.005026], [-0.004793, -0.002299, 27.904961], [2.7e-05, 0.0, 35.980686], [0.016021, -0.012193, 44.055049], [2.873761, 2.868574, 27.904336], [2.866527, 2.8665, 35.980686], [2.85397, 2.853611, 44.05972], [2.884643, 5.611161, 25.849327], [2.897806, 5.581794, 33.961052], [2.894935, 5.577968, 42.046671], [5.714939, 2.726507, 25.85817], [5.701749, 2.715294, 33.961052], [5.707907, 2.712029, 42.047758], [2.921683, 0.062149, 21.911279], [2.834707, 0.152573, 29.915331], [2.835248, 0.151206, 38.000321], [2.87562, 0.070822, 46.113152], [0.03249, 3.016685, 29.912897], [0.031306, 3.017706, 38.000321], [-0.00986, 2.931706, 46.113998]]}}, "run_times": ["r²SCAN relaxation of a strained layer in the DFT code, 4 runs (20 atoms): 33 to 138 s each on 16 vCPUs (AMD EPYC, Intel Xeon).", "r²SCAN bands and permittivity of a strained layer in the DFT code, 2 runs (20 atoms): 63 to 85 s each on 16 vCPUs (AMD EPYC).", "r²SCAN, HSE06, dielectric-dependent hybrid and spin–orbit levels of a strained layer in the DFT code, 2 runs (20 atoms): 98 to 110 s each on 16 vCPUs (AMD EPYC).", "r²SCAN relaxation of the superlattice (120 atoms): 373 s on 16 vCPUs (Intel Xeon)."]}